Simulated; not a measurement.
{"formula": "AgAlSiSe4", "space_group": "I-4", "property": "piezoelectric response", "method": {"name": "r²SCAN+rVV10, from the Berry phases and stresses of strained cells, the Born charges and the vibrations at Γ, at 0 K, with the response to a field in r²SCAN", "program": "our DFT code", "known_error": "In our tests of r²SCAN on three crystals like wurtzite, d₃₃ was 2 to 20% from the measured one, and a soft crystal's coefficients, or those whose electrons' and atoms' parts largely cancel, can be much further off."}, "notes": ["The coefficients are the independent ones of one domain, in Voigt's notation, with x along a and y in the plane of a and b. e is for a held strain, and d for a free crystal. Both change sign in the inverted crystal.", "The remaining notes are on the crystal's structure and ground state.", "r²SCAN+rVV10 puts Cu's and Ag's filled d levels too high, so such a compound's gap is typically 0.6 to 1.1 eV too narrow, and can close."], "caution": "Some of these results are doubtful; see the notes after them.", "values": {"largest_longitudinal_e_C_per_m2": 0.19, "largest_longitudinal_d_pC_per_N": 3.4, "largest_shear_d_pC_per_N": 6.7, "size_of_hydrostatic_d_pC_per_N": 0.0, "largest_longitudinal_g_mV_m_per_N": 44.6, "largest_thickness_coupling_k2_percent": 0.6, "largest_shear_thickness_coupling_k2_percent": 1.7, "largest_clamped_film_e31f_C_per_m2": 0.2, "largest_harvesting_figure_GPa": 0.55, "e_C_per_m2": {"e14": 0.19, "e15": -0.07, "e31": -0.06, "e36": 0.09}, "d_pC_per_N": {"d14": 6.3, "d15": -2.3, "d31": -1.7, "d36": 3.4}, "elastic_constants_GPa": {"C11": 60.3, "C12": 24.9, "C13": 36.8, "C33": 57.3, "C44": 29.6, "C66": 26.4, "C16": 0.6}}, "structure": {"cell": {"a": 5.766, "c": 10.184}, "sites": [["Ag", "2a", 0, 0, 0], ["Al", "2c", 0, 0.5, 0.25], ["Si", "2b", 0, 0, 0.5], ["Se", "8g", 0.2166, 0.2304, 0.6354]], "relaxed_in": "r²SCAN+rVV10", "starting_structure": "a guess, made by putting other elements into a structure that a learned potential had relaxed, and scaling its cell"}, "ground_state": {"method": "r²SCAN+rVV10", "program": "our DFT code", "energy_above_hull_meV_per_atom": 0, "magnetic_order": "none"}, "repeats": [{"of": "piezoelectricity", "report": ["VASP relaxed the crystal again, and strained it with its atoms held, for the stress, the forces and the Berry phase in r²SCAN+rVV10. Its vibrations at Γ and Born charges then give the atoms' shifts and what they add. The electronic permittivity, on which k² and g rest in part, is our DFT code's.", "Piezoelectric stress coefficients, with x along a and y in the plane of a and b: e₁₄ = 0.19, e₁₅ = −0.07, e₃₁ = −0.06 and e₃₆ = 0.09 C/m². Strain coefficients, for a free crystal: d₁₄ = 6.5, d₁₅ = −2.4, d₃₁ = −1.8 and d₃₆ = 3.5 pC/N. In the same axes, an inverted copy of the crystal has the opposite signs.", "Elastic constants, with the atoms free and no field: C₁₁ = 60.4, C₁₂ = 25.0, C₁₃ = 37.1, C₃₃ = 58.2, C₄₄ = 29.7, C₆₆ = 26.4 and C₁₆ = 0.6 GPa.", "The longitudinal e is largest in size along (x, y, z) = (0.45, 0.68, 0.58), at +0.20 C/m². Of that, −0.50 comes from the electrons with the atoms held, and +0.70 from the atoms' shifts.", "A plate's most nearly longitudinal thickness vibration has a coupling k² of up to 0.7%, with the plate's normal along (x, y, z) = (0.45, 0.72, 0.53). Along it, the static permittivity with the cell held is 8.6, and the stiffness against stretching is 78 GPa. A shear thickness vibration's k² is up to 1.9%, with the normal along (x, y, z) = (0.57, 0.82, 0.00). Its motion is along (x, y, z) = (0.00, 0.00, 1.00), with an e of 0.21 C/m² in size and a stiffness at zero field of 29.7 GPa. The static permittivity along that normal is 8.5.", "In a film that its substrate holds in the plane, the transverse coefficient e₃₁,f, which is the charge on its faces for a stretch in the plane, is up to 0.21 C/m² in size, with the film's normal along (x, y, z) = (−0.10, 0.99, 0.14). With that normal, e₃₁,f is −0.21 C/m² for a stretch along (x, y, z) = (0.70, 0.17, −0.70), against +0.18 for one across that. Of the −0.21, +0.40 comes from the electrons with the atoms held, and −0.61 from the atoms' shifts. The harvesting figure e₃₁,f²/ε is up to 0.59 GPa, with the normal along (x, y, z) = (−0.10, 0.99, 0.13), where the film's relative permittivity is 8.5.", "In size, the largest longitudinal d is 3.6 pC/N, along (x, y, z) = (0.43, 0.70, 0.58). The largest voltage coefficient g of a plate with electrodes on its faces, which is d over the free crystal's permittivity, both along its normal, is 46.3 mV m/N, along (x, y, z) = (0.43, 0.70, 0.58). The largest shear coefficient of any cut is 6.9 pC/N in size, with the field along (x, y, z) = (0.57, 0.82, 0.00), and the shear in a plane that contains the field. The crystal isn't polar, so an equal pressure on all sides gives no polarisation.", "The repeat of the piezoelectricity took the electronic permittivity from our DFT code, so it doesn't test that."], "run_times": {"this_calculation": ["The learned potential PET-OMat, finite-difference Hessian to precondition DFT's relaxation (7 atoms): 10 s on 4 vCPUs (AMD EPYC).", "Our DFT code, r²SCAN+rVV10 finite-difference Γ-point phonons with their ground state (7 atoms, 5×5×5 k-mesh): 53 s on 16 vCPUs (AMD EPYC).", "Our DFT code, r²SCAN DFPT permittivity and Born charges with their ground state (7 atoms, 5×5×5 k-mesh, further k-points of its own for the field's response): 16 s on 16 vCPUs (AMD EPYC)."]}}], "notes_on_the_results": {"notes": ["The longitudinal e is largest in size along (x, y, z) = (0.45, 0.68, 0.58), at +0.19 C/m². Of that, −0.50 comes from the electrons with the atoms held, and +0.69 from the atoms' shifts.", "A plate's most nearly longitudinal thickness vibration has a coupling k² of up to 0.6%, with the plate's normal along (x, y, z) = (0.45, 0.72, 0.53). Along it, the static permittivity with the cell held is 8.5, and the stiffness against stretching is 78 GPa. A shear thickness vibration's k² is up to 1.7%, with the normal along (x, y, z) = (0.57, 0.82, 0.00). Its motion is along (x, y, z) = (0.00, 0.00, 1.00), with an e of 0.20 C/m² in size and a stiffness at zero field of 29.6 GPa. The static permittivity along that normal is 8.5.", "In a film that its substrate holds in the plane, the transverse coefficient e₃₁,f, which is the charge on its faces for a stretch in the plane, is up to 0.20 C/m² in size, with the film's normal along (x, y, z) = (−0.10, 0.99, 0.14). With that normal, e₃₁,f is −0.20 C/m² for a stretch along (x, y, z) = (0.70, 0.17, −0.70), against +0.18 for one across that. Of the −0.20, +0.40 comes from the electrons with the atoms held, and −0.60 from the atoms' shifts. The harvesting figure e₃₁,f²/ε is up to 0.55 GPa, with the normal along (x, y, z) = (−0.10, 0.99, 0.13), where the film's relative permittivity is 8.5.", "In size, the largest longitudinal d is 3.4 pC/N, along (x, y, z) = (0.43, 0.70, 0.58). The largest voltage coefficient g of a plate with electrodes on its faces, which is d over the free crystal's permittivity, both along its normal, is 44.6 mV m/N, along (x, y, z) = (0.43, 0.70, 0.57). The largest shear coefficient of any cut is 6.7 pC/N in size, with the field along (x, y, z) = (0.57, 0.82, 0.00), and the shear in a plane that contains the field. The crystal isn't polar, so an equal pressure on all sides gives no polarisation.", "The electrons' and the atoms' parts largely cancel, so e and the figures that follow from it are rough."]}, "run_times": {"this_property": ["Our DFT code, r²SCAN+rVV10 finite-difference Γ-point phonons with their ground state (7 atoms, 5×5×5 k-mesh): 48 s on 16 vCPUs (AMD EPYC).", "Our DFT code, r²SCAN DFPT permittivity and Born charges with their ground state (7 atoms, 5×5×5 k-mesh, further k-points of its own for the field's response): 17 s on 16 vCPUs (AMD EPYC).", "Our DFT code, r²SCAN+rVV10 single point with Berry-phase polarisation, 5 runs (7 atoms, 5×5×5 k-mesh): 12 to 29 s each on 4 vCPUs (AMD EPYC), summing to 1.9 min.", "Together these used 25 vCPU-minutes."]}}